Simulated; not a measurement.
{"formula": "K3Sc(PO4)2", "space_group": "P-3", "property": "band gap under pressure", "method": {"name": "r²SCAN, from cells of slightly less and more volume with the shape and atoms relaxed, at 0 K", "program": "dft", "known_error": "In our tests of r²SCAN on nine mostly stiff crystals without moments, the gap's dE/d ln V was on average 1.0 eV from the measured one and its dE/dP 7 meV per GPa, though a soft crystal's error per GPa can be many times that."}, "notes": ["The remaining notes are on the crystal's structure and ground state.", "The gap in r²SCAN is typically 20 to 30% too narrow, by our tests."], "values": {"gap_slope_with_pressure_meV_per_GPa": 30.3, "gap_slope_with_log_volume_eV": -1.8, "least_direct_gap_slope_with_log_volume_eV": -2.07, "hydrostatic_bulk_modulus_GPa": 59.3}, "structure": {"cell": {"a": 9.456, "c": 7.57}, "sites": [["K", "1a", 0, 0, 0], ["K", "2d", "1/3", "2/3", 0.0074], ["K", "6g", 0.0018, 0.3345, 0.2561], ["Sc", "1b", 0, 0, 0.5], ["Sc", "2d", "1/3", "2/3", 0.5321], ["P", "6g", 0.0119, 0.672, 0.273], ["O", "6g", 0.0069, 0.1832, 0.6603], ["O", "6g", 0.0657, 0.6996, 0.082], ["O", "6g", 0.1444, 0.6624, 0.3861], ["O", "6g", 0.1535, 0.4878, 0.7017]], "relaxed_in": "r²SCAN", "starting_structure": "a measured one from the Crystallography Open Database"}, "ground_state": {"method": "r²SCAN", "program": "dft", "energy_above_hull_meV_per_atom": 0, "band_gap_eV": 4.97, "magnetic_order": "none"}, "notes_on_the_results": {"notes": ["With 2% less and more volume (steps of 0.02 in ln V), and the shape and atoms relaxed, the pressure changes by +1.24 and −1.13 GPa, which is a bulk modulus of 59.3 GPa. Each 1% of volume changes a by 0.15% and c by 0.70%.", "The r²SCAN gap changes by +35 meV when squeezed and by −37 meV when stretched, so dE/d ln V is −1.80 eV and dE/dP is 30.3 meV per GPa.", "The least direct gap changes by +40 meV when squeezed and by −42 meV when stretched, so its dE/d ln V is −2.07 eV and its dE/dP is 35.0 meV per GPa."]}, "run_times": {"this_property": ["r²SCAN relaxation in a fixed cell, 5 runs (42 atoms, 80 k-points): from 15 s (3 steps) to 41 s (6 steps) on 16 vCPUs (AMD EPYC), summing to 2.3 min.", "r²SCAN single point with band energies, 3 runs (42 atoms, 18 k-points, bands at 27 k-points): 13 to 18 s each on 16 vCPUs (AMD EPYC), summing to 47 s.", "Together these used 49 vCPU-minutes."]}}